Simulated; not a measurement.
{"formula": "Y3IrAu2In3", "space_group": "P-62m", "property": "Mössbauer parameters", "of": {"nucleus": "193Ir"}, "method": {"name": "r²SCAN", "program": "dft", "known_error": "These runs use's own PAW data, which differ from the ground state's."}, "notes": ["Spin–orbit coupling is left out, which can move the gradients at and beside Ir, Au and In. In our tests it moved some heavy elements' by next to nothing, and Bi's in Bi₂Se₃ by over half.", "The line was fitted to shifts from −2.26 to +0.26 mm/s, so one outside that range may be further off."], "values": {"sites": {"Ir": {"isomer_shift_mm_per_s": 0.35, "quadrupole_splitting_mm_per_s": 2.51, "Vzz_1e21_V_per_m2": 16.3, "asymmetry": 0, "Vzz_axis": "along c"}}}, "structure": {"cell": {"a": 7.668, "c": 3.944}, "sites": [["Y", "3f", 0.3961, 0, 0], ["Ir", "1a", 0, 0, 0], ["Au", "2d", "1/3", "2/3", 0.5], ["In", "3g", 0.7456, 0, 0.5]], "relaxed_in": "r²SCAN", "starting_structure": "a calculated one from the Open Quantum Materials Database"}, "ground_state": {"method": "r²SCAN", "program": "dft", "energy_above_hull_meV_per_atom": 0, "magnetic_order": "none"}, "notes_on_the_results": {"notes": ["The parameters are for atoms at rest. Velocities are for the γ ray of 73 keV. The splitting has the sign of eQVzz, for the ground level's tabulated quadrupole moment Q of +751 mb (Stone, IAEA, INDC(NDS)-0833, 2021).", "By Löwdin's projections in the DFT code, Ir's d orbitals hold 8.19 electrons, and dxy + dx²−y² − (dxz + dyz)/2 − dz² is +0.05, with z along the axis of Vzz. These counts move charge from anions to cations, so they compare only between sites with like neighbours, and to about 0.03 electron. A positive imbalance makes Vzz more positive, but uneven p orbitals, which aren't counted, often outweigh it.", "The isomer shift is against Ir metal, from the density at the nucleus by a straight line that is fitted to the measured shifts of 7 sites. So few sites make the known error itself unsure, and five of them are complex ions, which we calculated in salts of our own choice."]}, "run_times": {"this_property": ["r²SCAN single point with electric field gradients (9 atoms, 2,541 k-points): 2.4 min on 4 vCPUs (Intel Xeon).", "r²SCAN single point with electric field gradients on a coarser k-mesh as a check (9 atoms, 1,296 k-points): 34 s on 4 vCPUs (Intel Xeon).", "r²SCAN single point (9 atoms, 637 k-points): 36 s on 4 vCPUs (AMD EPYC).", "Together these used 14 vCPU-minutes."]}}